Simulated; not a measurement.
{"formula": "Sr4NiRh3O12", "space_group": "Im-3m", "property": "plasma frequency and Fermi velocity", "method": {"name": "r²SCAN+U (U = 2.4 eV on Ni)", "program": "The DFT code and BoltzTraP2 26.3.1", "known_error": "In our tests on 28 metals, its plasma frequencies missed the measured ones by 13% in the median and were mostly too high, most of all in the magnets Fe and FeSn, at 1.7 and 2.6 times the measured."}, "notes": ["BoltzTraP2 interpolated the bands from 47 irreducible k-points. The sums over the Fermi surface are at 300 K, without spin–orbit coupling. The plasma frequency is Drude's, unscreened. All electrons are taken to have one mean free path λ, which isn't calculated. Correlations that make electrons heavier are left out.", "These figures depend on the U, and this method can leave a real Mott insulator metallic.", "These are the figures of the magnetic order that is given, and can change much with that order.", "The remaining notes are on the crystal's structure and ground state.", "r²SCAN+U can choose the wrong magnetic order, or give one to a crystal that really has none."], "caution": "The crystal's structure or ground state is in some doubt; see the notes after the results.", "values": {"plasma_frequency_eV": 2.52, "rms_fermi_velocity_1e5_m_per_s": 3.29, "resistivity_times_mean_free_path_1e-16_ohm_m2": 32.3, "spin_polarisation_of_current_percent": 45}, "structure": {"cell": {"a": 7.868}, "sites": [["Sr", "8c", 0.25, 0.25, 0.25], ["Ni", "2a", 0, 0, 0], ["Rh", "6b", 0, 0.5, 0.5], ["O", "12d", 0.25, 0, 0.5], ["O", "12e", 0.2563, 0, 0]], "relaxed_in": "r²SCAN+U (U = 2.4 eV on Ni)", "starting_structure": "a calculated one from the Alexandria database"}, "ground_state": {"method": "r²SCAN+U", "program": "dft", "energy_above_hull_meV_per_atom": 41, "magnetic_order": "ferromagnetic"}, "notes_on_the_results": {"notes": ["The mean plasma frequency is 2.14 eV for the majority spin and 1.32 eV for the minority spin, which add in squares. In these sums the two spins have 0.05 and 0.22 states per eV and atom, with root-mean-square velocities of 6.56 and 1.91 × 10⁵ m/s. With one relaxation time, the current's spin polarisation is 45%, in favour of the majority spin.", "The remaining notes are on the crystal's structure and ground state.", "The crystal comes out as a metal with its U, which suits insulators: a U favours moments, and an order of charges or orbitals that would open a gap can be missed.", "The ground state leaves out spin–orbit coupling, which is strong on Rh, and can change or remove the moments, and with them the order and any gap."]}, "run_times": {"this_property": ["r²SCAN+U single point with band energies, 3 runs (20 atoms, 8×8×8 k-mesh, spin-polarised): from 13 s (bands at 20 k-points) to 54 s (bands at 320 k-points) on 16 vCPUs (AMD EPYC), summing to 84 s.", "BoltzTraP2, band interpolation and Boltzmann transport, 2 runs (20 atoms, 13 bands): 12 s (47 irreducible k-points) and 13 s (20 irreducible k-points) on 4 vCPUs (AMD EPYC).", "Together these used 24 vCPU-minutes."]}}